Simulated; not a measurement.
{"material": "amorphous SiO₂/largely crystalline HfO₂ with an oxide layer of 75% Be and 25% Ga", "family": "dipole layers between amorphous silica and largely crystalline hafnia", "design": {"dopant": "Ga", "codopant": "Be", "share": 75}, "added_cations_1e14_per_cm2": {"Be": 5.44, "Ga": 1.81}, "method": "Learned potentials made this structure. NEP89 quenched the two films, and PET-MAD relaxed them, and then, with every mass set to 25 u, melted the middle of the stack at 5000 K, held it at 3200 K for 4.5 ps, cooled it to 1400 K in 9 ps and then to 100 K, and relaxed it. r²SCAN at 500 eV (PAW, Γ point, dipole correction) then relaxed it for up to 12 steps, towards 0.12 eV/Å. Atoms tagged 0 stayed where the potentials put them, and those tagged 2 moved as one body. The undoped stacks' and crystalline oxides' values were calculated beforehand in the DFT code, with the same PAW files. A threshold shift is the vacuum step of a blank, which is the same stack with a layer of HfO₂, less this stack's.", "check_against_measurements": "This method missed its check: for six elements, differences between mean shifts were 0.32 V off, where 0.25 was allowed and predicting no change gives 0.44. That supports a large change's direction, and not its size. The other quantities are unchecked. No measured shift was compared for Be. No measured shift was compared for Ga.", "limits": "There is no silicon channel, gate metal or fixed charge, and the layer was put at the interface by hand. The potentials have no explicit long-range electrostatics. PET-MAD's energies favour large dipoles more than r²SCAN's do, so it probably exaggerates differences between layers. The slab's free faces can set its gap. The melt's height is fixed by an assumed volume for each oxide, which the added thickness mostly repeats.", "note": "This is one small glass. Its step scatters from glass to glass by 0.6 to 1.2 V, depending on the layer, so only the mean of many is a prediction. A state's shares are as the DFT code divides it among the atoms, and another division would give other shares.", "zero_of_the_shifts": "The blank only adds HfO₂ to HfO₂, which should shift nothing, yet its vacuum step lies 0.26 ± 0.05 V from that of the stack with no layer, for an unknown cause. So the zero of these shifts is unsure by about that much, and those from the blank were mostly more negative than the measured ones.", "threshold_shift_of_all_cells_V": {"mean": 0.144, "standard_error": 0.078, "cells": 127, "mean_from_the_stack_with_no_layer": 0.412}, "r2SCAN": {"vacuum_step_hafnia_less_silica_eV": -1.201, "slab_gap_eV": 4.198, "highest_filled_state_shares": {"Si": 0.0, "O": 0.96, "Hf": 0.04, "Be": 0.0, "Ga": 0.0}, "lowest_empty_state_shares": {"Si": 0.01, "O": 0.44, "Hf": 0.51, "Be": 0.01, "Ga": 0.02}, "threshold_shift_V": -0.493, "largest_force_left_eV_per_angstrom": 0.116, "dopants": {"Be": {"effective_coordination_number": 3.36, "oxygen_bond_angstrom": 1.595, "share_of_its_oxygens_on_Si": 0.39, "share_of_its_oxygens_on_Hf": 0.72}, "Ga": {"effective_coordination_number": 3.8, "oxygen_bond_angstrom": 1.84, "share_of_its_oxygens_on_Si": 0.38, "share_of_its_oxygens_on_Hf": 0.62}}, "Si_O_Si_bridges": 41, "oxygens_on_one_Si": 14, "O_O_bonds": 0}, "structure_from_the_learned_potentials": {"cell_angstrom": [10.5, 10.5, 28.0], "elements": "Si O O O O O Si O O O O O Si Si O Si O O O Si O O O Si O Si Si Si O O Si Si O Si Si Si O O O Si Si O Si O O Si O O O O O Si O Si O O O O Si O Si O Si O O O O O O O O O O O O O O O Hf Hf O O O O O Hf Hf Hf Hf O O O O O O O Hf O Hf Hf O Hf O Hf Hf O O O O O Hf O O O O O O Hf O O O Hf O O Hf Hf O Hf O O Hf O Hf Hf O Hf O O O O O O Hf Hf O Be Be O O O O Ga Ga Be O Be O Be O Be O", "tags": "11011111001111111000010010000111011000100000100000101010101000101110011111122212122121211121221121222221222111211212211212111112221221221112221111111111111111111", "positions_angstrom": [[9.626, 1.316, 11.592], [1.536, 2.995, 14.577], [5.498, 1.942, 7.812], [3.157, 0.286, 12.067], [10.385, 2.257, 12.659], [3.755, 7.617, 10.076], [2.523, 6.806, 9.429], [1.354, 0.546, 14.064], [8.62, 5.064, 6.712], [3.021, 6.167, 8.018], [1.368, 4.859, 12.868], [8.019, 1.54, 11.665], [2.891, 0.148, 13.676], [6.802, 2.568, 11.978], [3.077, 9.076, 14.097], [10.463, 6.005, 15.863], [6.767, 3.711, 10.822], [2.45, 4.68, 5.809], [6.457, 4.384, 8.041], [3.416, 8.642, 6.273], [3.221, 0.674, 7.452], [8.1, 5.7, 9.363], [1.993, 8.897, 7.069], [6.089, 3.212, 6.99], [8.192, 3.616, 16.739], [8.752, 9.887, 7.334], [2.376, 6.126, 6.503], [6.188, 8.374, 7.824], [5.011, 3.895, 5.986], [3.74, 1.627, 9.913], [1.441, 6.204, 12.019], [3.821, 1.674, 11.524], [9.232, 0.253, 6.034], [7.275, 5.249, 10.714], [0.416, 1.89, 14.132], [0.744, 7.982, 7.596], [3.233, 3.182, 7.804], [9.786, 8.64, 7.506], [1.172, 7.678, 9.131], [7.53, 5.58, 7.828], [8.826, 3.444, 6.613], [0.48, 1.343, 7.652], [0.002, 1.269, 6.092], [3.533, 9.895, 5.242], [2.007, 5.783, 10.569], [3.462, 3.5, 6.205], [7.404, 2.807, 6.142], [4.726, 8.61, 7.206], [8.807, 0.345, 8.653], [3.287, 2.171, 5.298], [8.334, 7.996, 12.772], [3.953, 1.818, 8.353], [6.929, 3.156, 13.498], [2.821, 0.724, 5.846], [2.439, 7.234, 12.791], [9.991, 2.781, 5.685], [5.392, 1.771, 11.912], [9.069, 2.975, 8.155], [5.281, 7.691, 10.622], [6.768, 6.92, 7.406], [9.789, 1.638, 8.712], [0.836, 6.633, 6.665], [2.432, 3.775, 13.431], [7.237, 9.408, 7.16], [2.946, 2.888, 12.159], [10.26, 1.859, 10.206], [10.002, 10.266, 11.757], [3.229, 7.18, 5.592], [1.272, 0.677, 5.331], [9.702, 5.156, 14.781], [6.998, 1.415, 15.774], [6.106, 8.501, 9.461], [0.296, 5.22, 17.274], [8.757, 5.341, 19.11], [8.532, 2.031, 18.902], [10.064, 5.323, 22.708], [2.007, 5.329, 22.747], [7.575, 3.581, 20.939], [2.276, 1.765, 17.289], [0.859, 0.073, 22.328], [6.837, 9.19, 15.352], [10.101, 3.572, 20.751], [2.008, 8.822, 22.748], [7.281, 6.309, 14.745], [4.809, 5.335, 22.689], [8.861, 1.548, 16.914], [3.439, 8.828, 21.213], [7.436, 3.735, 18.616], [7.766, 4.406, 14.872], [4.254, 8.886, 18.904], [4.81, 1.834, 22.691], [1.326, 7.694, 17.811], [10.101, 7.075, 20.751], [4.85, 7.08, 20.731], [9.632, 1.79, 15.046], [1.846, 10.383, 16.813], [8.692, 5.33, 21.235], [5.812, 4.956, 18.462], [8.692, 1.831, 21.235], [0.859, 7.075, 22.33], [7.577, 7.082, 20.94], [6.1, 0.083, 22.323], [4.809, 8.832, 22.687], [0.587, 9.04, 16.328], [0.861, 3.574, 22.33], [2.321, 0.075, 20.93], [4.849, 3.578, 20.735], [6.966, 10.234, 17.774], [0.429, 8.65, 14.291], [5.883, 2.33, 18.567], [6.102, 3.582, 22.322], [8.934, 8.359, 18.901], [6.454, 7.349, 17.599], [7.249, 5.332, 22.752], [3.459, 1.559, 18.981], [2.324, 3.578, 20.933], [10.064, 8.831, 22.707], [6.597, 7.876, 13.887], [3.927, 1.218, 14.296], [2.011, 1.824, 22.747], [5.209, 8.311, 12.152], [6.102, 7.082, 22.32], [3.732, 6.417, 16.786], [1.422, 6.767, 15.475], [7.861, 8.55, 17.163], [4.808, 6.93, 18.561], [0.29, 2.316, 17.315], [3.44, 1.827, 21.216], [7.252, 1.834, 22.757], [7.573, 0.084, 20.941], [4.208, 3.664, 18.6], [7.249, 8.834, 22.753], [3.44, 5.33, 21.215], [5.153, 0.268, 18.601], [2.321, 7.078, 20.928], [8.691, 8.833, 21.234], [9.447, 10.033, 16.695], [3.481, 5.48, 19.201], [4.826, 0.482, 16.625], [4.848, 0.081, 20.734], [10.069, 1.824, 22.704], [10.1, 0.071, 20.748], [10.124, 6.802, 18.706], [5.211, 2.278, 15.364], [3.848, 2.931, 16.659], [9.003, 6.652, 12.276], [0.709, 3.765, 17.755], [0.009, 7.026, 12.024], [3.707, 4.346, 14.193], [2.112, 3.582, 18.235], [8.22, 5.439, 12.0], [9.981, 8.828, 12.751], [4.524, 5.573, 15.291], [3.904, 7.89, 13.167], [5.957, 6.224, 10.793], [1.85, 7.968, 14.069], [4.767, 7.038, 14.204], [6.334, 0.031, 16.21], [5.84, 4.293, 15.629], [2.248, 6.791, 16.868], [9.548, 7.26, 16.542]]}, "structure_after_r2SCAN": {"cell_angstrom": [10.5, 10.5, 28.0], "elements": "Si O O O O O Si O O O O O Si Si O Si O O O Si O O O Si O Si Si Si O O Si Si O Si Si Si O O O Si Si O Si O O Si O O O O O Si O Si O O O O Si O Si O Si O O O O O O O O O O O O O O O Hf Hf O O O O O Hf Hf Hf Hf O O O O O O O Hf O Hf Hf O Hf O Hf Hf O O O O O Hf O O O O O O Hf O O O Hf O O Hf Hf O Hf O O Hf O Hf Hf O Hf O O O O O O Hf Hf O Be Be O O O O Ga Ga Be O Be O Be O Be O", "tags": "11011111001111111000010010000111011000100000100000101010101000101110011111122212122121211121221121222221222111211212211212111112221221221112221111111111111111111", "positions_angstrom": [[9.852, 1.295, 11.616], [1.822, 2.928, 14.591], [5.498, 1.942, 7.812], [3.437, 0.212, 12.068], [10.695, 2.231, 12.628], [3.795, 7.608, 10.081], [2.551, 6.806, 9.434], [1.646, 0.492, 14.026], [8.62, 5.064, 6.712], [3.021, 6.167, 8.018], [1.644, 4.813, 12.916], [8.25, 1.52, 11.764], [3.183, 0.073, 13.678], [7.011, 2.54, 11.994], [3.338, 9.004, 14.116], [10.758, 5.934, 15.86], [6.987, 3.684, 10.842], [2.45, 4.68, 5.809], [6.457, 4.384, 8.041], [3.416, 8.642, 6.273], [3.221, 0.674, 7.452], [8.152, 5.701, 9.337], [1.993, 8.897, 7.069], [6.089, 3.212, 6.99], [8.487, 3.54, 16.732], [8.752, 9.887, 7.334], [2.376, 6.126, 6.503], [6.188, 8.374, 7.824], [5.011, 3.895, 5.986], [3.826, 1.611, 9.916], [1.639, 6.155, 12.058], [4.038, 1.621, 11.516], [9.232, 0.253, 6.034], [7.358, 5.258, 10.704], [0.711, 1.83, 14.104], [0.744, 7.982, 7.596], [3.233, 3.182, 7.804], [9.786, 8.64, 7.506], [1.192, 7.668, 9.132], [7.53, 5.58, 7.828], [8.826, 3.444, 6.613], [0.48, 1.343, 7.652], [0.002, 1.269, 6.092], [3.533, 9.895, 5.242], [2.088, 5.749, 10.564], [3.462, 3.5, 6.205], [7.404, 2.807, 6.142], [4.726, 8.61, 7.206], [8.807, 0.345, 8.653], [3.287, 2.171, 5.298], [8.559, 8.038, 12.798], [3.953, 1.818, 8.353], [7.1, 3.109, 13.528], [2.821, 0.724, 5.846], [2.66, 7.186, 12.796], [9.991, 2.781, 5.685], [5.622, 1.718, 11.841], [9.069, 2.975, 8.155], [5.334, 7.638, 10.609], [6.768, 6.92, 7.406], [9.789, 1.638, 8.712], [0.836, 6.633, 6.665], [2.712, 3.724, 13.456], [7.237, 9.408, 7.16], [3.194, 2.834, 12.184], [10.336, 1.85, 10.18], [10.244, 10.247, 11.774], [3.229, 7.18, 5.592], [1.272, 0.677, 5.331], [9.968, 5.099, 14.783], [7.306, 1.317, 15.794], [6.138, 8.483, 9.458], [0.634, 5.135, 17.248], [9.1, 5.219, 19.118], [8.872, 1.927, 18.876], [10.404, 5.2, 22.721], [2.347, 5.205, 22.76], [7.916, 3.457, 20.952], [2.597, 1.688, 17.273], [1.199, -0.05, 22.341], [7.097, 9.102, 15.384], [10.442, 3.449, 20.764], [2.349, 8.699, 22.761], [7.557, 6.272, 14.762], [5.149, 5.211, 22.702], [9.193, 1.466, 16.891], [3.78, 8.704, 21.226], [7.763, 3.623, 18.628], [8.024, 4.356, 14.893], [4.559, 8.765, 18.933], [5.151, 1.711, 22.704], [1.632, 7.599, 17.829], [10.441, 6.951, 20.764], [5.19, 6.956, 20.744], [9.912, 1.688, 14.991], [2.143, 10.311, 16.792], [9.032, 5.207, 21.248], [6.14, 4.845, 18.498], [9.032, 1.707, 21.248], [1.2, 6.952, 22.343], [7.918, 6.959, 20.953], [6.44, -0.041, 22.336], [5.149, 8.709, 22.7], [0.885, 8.96, 16.366], [1.201, 3.451, 22.343], [2.661, -0.049, 20.943], [5.189, 3.454, 20.748], [7.239, 10.11, 17.792], [0.689, 8.612, 14.319], [6.206, 2.209, 18.592], [6.442, 3.458, 22.336], [9.242, 8.251, 18.919], [6.783, 7.224, 17.63], [7.589, 5.209, 22.765], [3.767, 1.454, 18.978], [2.664, 3.454, 20.946], [10.405, 8.708, 22.72], [6.837, 7.824, 13.909], [4.228, 1.131, 14.301], [2.351, 1.701, 22.76], [5.371, 8.228, 12.145], [6.442, 6.959, 22.333], [4.023, 6.33, 16.804], [1.713, 6.715, 15.468], [8.16, 8.45, 17.177], [5.124, 6.819, 18.576], [0.609, 2.248, 17.244], [3.781, 1.704, 21.229], [7.592, 1.71, 22.77], [7.914, -0.039, 20.954], [4.532, 3.552, 18.616], [7.589, 8.71, 22.766], [3.78, 5.206, 21.228], [5.449, 0.157, 18.607], [2.661, 6.954, 20.941], [9.032, 8.71, 21.247], [9.741, 9.948, 16.716], [3.805, 5.367, 19.214], [5.13, 0.407, 16.634], [5.188, -0.043, 20.747], [10.409, 1.701, 22.717], [10.44, -0.052, 20.761], [10.438, 6.702, 18.729], [5.53, 2.183, 15.37], [4.176, 2.852, 16.666], [9.171, 6.683, 12.281], [1.034, 3.68, 17.716], [0.203, 6.966, 12.102], [4.003, 4.273, 14.204], [2.42, 3.479, 18.249], [8.279, 5.548, 11.987], [10.225, 8.82, 12.796], [4.811, 5.496, 15.308], [4.136, 7.809, 13.194], [5.974, 6.142, 10.714], [2.094, 7.907, 14.094], [5.013, 6.962, 14.221], [6.636, -0.06, 16.247], [6.134, 4.235, 15.679], [2.542, 6.713, 16.873], [9.842, 7.167, 16.556]]}, "run_times": ["melt and quench of 2 cells with the learned potential PET-MAD, 64 runs (161 atoms): 1,880 to 5,848 s each on 4 vCPUs (AMD EPYC, Intel Xeon).", "r²SCAN relaxation, 127 runs (161 atoms): 128 to 845 s each on 16 vCPUs (AMD EPYC, Intel Xeon).", "HSE06 single point, 4 runs (161 atoms): 317 to 617 s each on 16 vCPUs (AMD EPYC)."]}